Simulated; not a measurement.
{"capacitor": "A film of tetragonal (P4mm) KNbO₃ (001), 17 cation planes thick, ending in KO, at the polar bulk's lattice, between NiO₂-ended LaNiO₃(001) electrodes", "model": "It's a periodic stack at 0 K, which starts as one domain with abrupt, coherent interfaces, though the search may move their outermost anions. One slab of the electrode joins the film's top to the next image's bottom, which shorts the capacitor. The cell's area is 15.8 Å², each plane has 1 of the film's cations, and the electrodes are strained onto it. All but three planes at each face of the film move sideways as one, so in its middle the octahedra can't tilt, nor the film polarise in its plane. Each electrode is centred on the fourfold axis of a simple perovskite's cell, and the stack is held to whatever symmetry it has.", "method": "Plane-wave PAW DFT in VASP 6.6.1 at 520 eV, with 6 irreducible k-points, Gaussian smearing of 0.15 eV and no spin. For each face the learned potential PET-MAD proposed structures, from the registries that keep a simple perovskite's fourfold axis, at one orientation of the electrode. The whole stack's atoms and its third cell vector were then relaxed in r²SCAN+rVV10, with PET-MAD proposing the steps. Every other method is a single point on that structure. A barrier is the distance from the Fermi level to the film's band edge, extrapolated to its outermost cations along the straight line of the electrostatic potential at its middle's atoms, whose slope is the field. In a polar (001) fluorite that line is fitted with a tail from each face, which falls to 31% a plane, so its field is the one that the middle would have without the faces' distortions. r²SCAN+rVV10's edges are those of a crystal that repeats the film's middle, on a Γ-centred mesh and without spin–orbit coupling. Each other method's edges are those, moved by its difference from r²SCAN+rVV10 in the bulk. r²SCAN+rVV10, PBEsol, LDA and RPBE, whose gaps are too small, are each self-consistent in the whole stack. The values with HSE06's edges keep r²SCAN+rVV10's potential and Fermi level in the stack. The polarisation is the Berry phase of the crystal that repeats the middle, and the displacement field adds the electrons' response to the film's field, by PBEsol's optical permittivity. A layer's offset is null where it lacks a fifth or more of the bulk's anions. A contact is a pair within 1.2 times the sum of its covalent radii, and isn't a bond where anions lie between two metals.", "known_errors": "These ideal interfaces miss our marks against measured ones, which are rough, oxidised and full of defects. Our 52 barriers with HSE06's edges are a mean of 0.6 eV (28%) off, counting three that we couldn't calculate as wholly wrong, and their changes between electrodes 0.47 eV (94%), with 71% of signs right. In GaN the Fermi level always came out too near the valence band, by up to 1.2 eV. In our own tests, HSE06 in the whole stack differed from its edges alone by a mean of 0.15 eV, and by up to 0.7 (25%). An electrode twice as thick moved two stacks' barriers by up to 0.07 eV (3%), and Quantum ESPRESSO matched VASP's PBEsol barriers to a mean of 0.01 eV (under 1%). The barriers' changes on switching also miss our mark. Eight are a mean of 0.7 eV (130%) from measured ones, which is worse than guessing no change. SrRuO₃'s screening length on BaTiO₃ is 2.1 and 3.4 times two measured ones. An electrode twice as thick moved two stacks' changes by 0.05 eV (14 and 10%). Faces of nearly the same energy can have very different barriers, and the search can miss a lower one. Between HfO₂, Hf₀.₅Zr₀.₅O₂ and ZrO₂ on one electrode, beyond the usual shift between those films, 30% of the barriers differed by over 0.25 eV (14% of their mean), and the worst by 2.5 eV, which can reverse the change on switching. So such a difference may come from the face that was found, and not from the film or electrode.", "numerical_checks": "The relaxation took 9 DFT points, and left a largest force of 0.054 eV/Å. A single point with spin ended with moments of up to 0.92 µB, on Ni, and an energy 0.460 eV a cell lower. A finer k-mesh moves PBEsol's barriers by up to 0.014 eV (0.9% of its gap), and the voltage across the film from -0.598 to -0.588 V (by 2%). Spin moves r²SCAN+rVV10's barriers by up to 0.271 eV (13.7% of its gap), and the voltage across the film from -0.788 to -0.403 V (by 49%).", "doubts": ["Some of these results are doubtful; see the notes after them."], "the_film's_bulk": {"lattice": "stress-free", "atoms_in_its_cell": 5, "that_cell's_r²SCAN+rVV10_edges_A": [3.97, 3.97, 4.063], "angles_deg": [90.0, 90.0, 90.0], "gaps_eV": {"r²SCAN+rVV10": 1.98, "PBEsol": 1.55, "LDA": 1.53, "RPBE": 1.64, "TASK": 2.44, "HSE06": 2.91}, "the_polar_phase's_r²SCAN+rVV10_polarisation_across_the_film_uC_per_cm2": 37.8, "its_PBEsol_optical_permittivity": 5.02}, "the_electrodes": {"crystal": "cubic perovskite LaNiO₃", "face": "NiO₂-ended LaNiO₃(001)", "r²SCAN+rVV10_bulk_a_b_c_A": [3.795, 3.795, 3.795], "principal_strains_to_fit_the_film_percent": [4.6, 4.6], "atomic_planes": 7, "atoms_in_its_first_plane": {"Ni": 1, "O": 2}}, "on_switching": {"about": "The downward state is the upward one inverted. Each electrode keeps one registry in both polarities, but its bonding can change. The effective screening length is ε₀ times the barrier's change over the displacement field's, and is negative where that bonding outweighs the imperfect screening.", "either_electrode": {"electron_barrier_with_the_polarisation_pointing_away_less_towards_it_eV": {"the_methods_agree_in_sign": "yes", "PBEsol_on_a_finer_k-mesh": 0.59, "r²SCAN+rVV10_with_spin": 0.4}}}, "polarised_upwards": {"outcome": "It stays polar, with 76% of the bulk's polarisation across its middle.", "between_the_outermost_cation_planes_A": 32.24, "barriers_at_the_bottom_and_top_eV": {"HSE06's edges on r²SCAN+rVV10's line-up": {"for_electrons": [1.63], "for_holes": [1.27]}, "r²SCAN+rVV10": {"for_electrons": [2.2, 1.41], "for_holes": [-0.22, 0.57]}, "PBEsol": {"for_electrons": [1.71, 1.11], "for_holes": [-0.16, 0.44]}, "LDA": {"for_electrons": [1.68, 1.1], "for_holes": [-0.16, 0.42]}, "RPBE": {"for_electrons": [1.81, 1.16], "for_holes": [-0.17, 0.47]}, "PBEsol_on_a_finer_k-mesh": {"for_electrons": [1.69, 1.1], "for_holes": [-0.15, 0.44]}, "r²SCAN+rVV10_with_spin": {"for_electrons": [2.08, 1.68], "for_holes": [-0.11, 0.3]}}, "r²SCAN+rVV10_in_the_middle": {"upward_polarisation_of_its_structure_at_no_field_uC_per_cm2": 28.6, "upward_displacement_field_uC_per_cm2": 27.5, "strain_across_the_film_percent": -0.7}, "r²SCAN+rVV10_cation_planes_from_the_bottom": {"height_A": [0.0, 2.03, 4.01, 6.06, 8.03, 10.1, 12.06, 14.13, 16.09, 18.17, 20.13, 22.2, 24.16, 26.24, 28.2, 30.26, 32.24], "cations'_offset_above_their_layer's_anions_A": [-0.03, 0.03, 0.04, 0.09, 0.06, 0.11, 0.07, 0.12, 0.07, 0.12, 0.07, 0.12, 0.07, 0.12, 0.07, 0.13, 0.1], "that_offset_in_the_bulk_A": [0.11, 0.16, 0.11, 0.16, 0.11, 0.16, 0.11, 0.16, 0.11, 0.16, 0.11, 0.16, 0.11, 0.16, 0.11, 0.16, 0.11], "states_at_the_Fermi_level_per_eV_and_cation": [0.013, 0.014, 0.0081, 0.0028, 0.0037, 0.00083, 0.0013, 0.00023, 0.00031, 0.00012, 4.2e-05, 0.00055, 1.7e-05, 0.0042, 0.00015, 0.035, 0.0036], "cations'_mean_Bader_charge_e": [0.84, 2.86, 0.83, 2.87, 0.83, 2.86, 0.83, 2.86, 0.83, 2.86, 0.83, 2.86, 0.83, 2.86, 0.83, 2.85, 0.83]}, "r²SCAN+rVV10_interfaces": {"bottom": {"outermost_cations_to_the_electrode's_first_plane_A": 1.94, "that_plane's_buckling_A": 0.28, "outermost_non-metals'_heights_beyond_those_cations_A": {"O": [-0.03]}, "contacts_from_the_film_to_the_electrode": [{"pair": "O–Ni", "per_nm2": 6.3, "shortest_and_mean_A": [1.78, 1.78]}, {"pair": "K–O", "per_nm2": 25.4, "shortest_and_mean_A": [2.85, 2.85]}, {"pair": "K–Ni", "per_nm2": 25.4, "shortest_and_mean_A": [3.31, 3.31]}, {"pair": "K–La", "per_nm2": 6.3, "shortest_and_mean_A": [3.61, 3.61]}], "Bader_charge_of_the_electrode's_nearer_half_e_per_nm2": 0.28, "outermost_non-metals'_mean_Bader_charges_e": {"O": -1.05}, "search": "Of 2 structures relaxed on PET-MAD, no other was distinct and low enough to try in DFT."}, "top": {"outermost_cations_to_the_electrode's_first_plane_A": 1.91, "that_plane's_buckling_A": 0.24, "outermost_non-metals'_heights_beyond_those_cations_A": {"O": [-0.1]}, "contacts_from_the_film_to_the_electrode": [{"pair": "O–Ni", "per_nm2": 6.3, "shortest_and_mean_A": [1.85, 1.85]}, {"pair": "K–O", "per_nm2": 25.4, "shortest_and_mean_A": [2.81, 2.81]}, {"pair": "K–Ni", "per_nm2": 25.4, "shortest_and_mean_A": [3.31, 3.31]}, {"pair": "K–La", "per_nm2": 6.3, "shortest_and_mean_A": [3.56, 3.56]}], "Bader_charge_of_the_electrode's_nearer_half_e_per_nm2": -0.23, "outermost_non-metals'_mean_Bader_charges_e": {"O": -1.09}, "search": "Of 2 structures relaxed on PET-MAD, no other was distinct and low enough to try in DFT."}}, "r²SCAN+rVV10_structure": {"formula": "K9O36Nb8Ni4La3", "cell_A": [[3.97, 0.0, 0.0], [0.0, 3.97, 0.0], [0.0, 0.0, 46.891]], "atoms_x_y_z_A": "O 0.00 1.98 -5.55; O 1.98 0.00 -5.55; Ni 1.98 1.98 -5.50; O 1.98 1.98 -3.67; La 0.00 0.00 -3.61; O 0.00 1.98 -2.04; O 1.98 0.00 -2.04; Ni 1.98 1.98 -1.76; K 0.00 0.00 0.00; O 1.98 1.98 0.03; O 1.98 0.00 2.00; O 0.00 1.98 2.00; Nb 1.98 1.98 2.03; O 1.98 1.98 3.97; K 0.00 0.00 4.01; O 1.98 0.00 5.97; O 0.00 1.98 5.97; Nb 1.98 1.98 6.06; O 1.98 1.98 7.97; K 0.00 0.00 8.03; O 1.98 0.00 9.98; O 0.00 1.98 9.98; Nb 1.98 1.98 10.10; O 1.98 1.98 11.99; K 0.00 0.00 12.06; O 1.98 0.00 14.01; O 0.00 1.98 14.01; Nb 1.98 1.98 14.13; O 1.98 1.98 16.02; K 0.00 0.00 16.09; O 1.98 0.00 18.04; O 0.00 1.98 18.04; Nb 1.98 1.98 18.17; O 1.98 1.98 20.05; K 0.00 0.00 20.13; O 1.98 0.00 22.08; O 0.00 1.98 22.08; Nb 1.98 1.98 22.20; O 1.98 1.98 24.09; K 0.00 0.00 24.16; O 1.98 0.00 26.12; O 0.00 1.98 26.12; Nb 1.98 1.98 26.24; O 1.98 1.98 28.13; K 0.00 0.00 28.20; O 1.98 0.00 30.14; O 0.00 1.98 30.14; Nb 1.98 1.98 30.26; O 1.98 1.98 32.15; K 0.00 0.00 32.24; Ni 1.98 1.98 33.99; O 0.00 1.98 34.23; O 1.98 0.00 34.23; La 0.00 0.00 35.80; O 1.98 1.98 35.86; Ni 1.98 1.98 37.70; O 0.00 1.98 37.75; O 1.98 0.00 37.75; La 0.00 0.00 39.54; O 1.98 1.98 39.55"}}, "notes_on_the_results": {"doubts": ["In this stack, spin moves r²SCAN+rVV10's barriers by up to 0.271 eV (13.7% of its gap), and the voltage across the film from -0.788 to -0.403 V (by 49%).", "In this stack, in r²SCAN+rVV10 a band edge at a face is past the Fermi level, so carriers have spilled into the film. "]}, "run_times": ["r²SCAN+rVV10 relaxation of the film's bulk crystal in VASP (5 atoms): 540 s on 32 vCPUs (AMD EPYC).", "r²SCAN+rVV10, PBEsol, LDA, RPBE, TASK band edges of the film's bulk crystal in VASP (5 atoms): 44 s on 32 vCPUs (AMD EPYC).", "HSE06 band edges of the film's bulk crystal in VASP (5 atoms): 736 s on 32 vCPUs (AMD EPYC).", "r²SCAN+rVV10 Berry phases and PBEsol optical permittivity of the film's bulk crystal in VASP (5 atoms): 486 s on 32 vCPUs (AMD EPYC).", "r²SCAN+rVV10 relaxation of an electrode's bulk crystal in VASP (5 atoms): 540 s on 16 vCPUs (AMD EPYC).", "search for an interface's structure with the learned potential PET-MAD, 2 runs (35 atoms): 30 to 39 s each on 8 vCPUs (AMD EPYC).", "first relaxation of a capacitor with the learned potential PET-MAD (60 atoms): 12 s on 8 vCPUs (AMD EPYC).", "r²SCAN+rVV10 relaxation of a capacitor in VASP, with steps from PET-MAD (60 atoms): 2,679 s on 32 vCPUs (Intel Xeon).", "r²SCAN+rVV10 single point of a capacitor in VASP, with Bader charges by critic2 (60 atoms): 502 s on 32 vCPUs (Intel Xeon).", "PBEsol, LDA, RPBE single points of a capacitor in VASP (60 atoms): 392 s on 32 vCPUs (AMD EPYC).", "PBEsol single point of a capacitor in VASP (60 atoms): 488 s on 32 vCPUs (AMD EPYC).", "r²SCAN+rVV10 single point of a capacitor with spin in VASP (60 atoms): 1,119 s on 32 vCPUs (AMD EPYC).", "single points of a capacitor in VASP, with no result: 645 s on 32 vCPUs (AMD EPYC).", "r²SCAN+rVV10 band edges and Berry phase of a crystal that repeats the film's middle in VASP (5 atoms): 83 s on 32 vCPUs (AMD EPYC)."]}